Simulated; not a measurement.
{"formula": "LuPO4", "space_group": "I4_1/amd", "property": "relaxed structure and ground state", "method": {"name": "MS2", "program": "VASP 6.6.1", "in_general": "The crystal is relaxed with density functional theory in VASP, a plane-wave PAW code, using MS2, a meta-GGA functional, with spin. DFT starts from a learned potential's guess (PET-MAD or PET-OMat) where that lies near the starting structure, and from the starting structure too where the guess goes far. A few collinear magnetic orders are tried wherever a moment survives, and the relaxation keeps the starting symmetry unless such an order lowers it. All this is at 0 K, for perfectly ordered crystals, without zero-point energy, spin–orbit coupling, a Hubbard U or long-range dispersion forces. VASP gives the energies, forces and stresses, and our own optimiser moves the atoms and the cell, with the stress corrected for the finite cutoff. In our tests, runs on one structure settled in states up to 0.17 eV per atom apart, and volumes were up to 8% too small."}, "values": {"volume_Å3_per_atom": 11.48, "density_g_per_cm3": 6.51, "formation_energy_eV_per_atom": -3.06, "band_gap_eV": 6.48, "least_direct_gap_eV": 6.48, "magnetic_order": "none"}, "structure": {"origin_choice": 2, "cell": {"a": 6.81, "c": 5.94}, "sites": [["Lu", "4a", 0, 0.75, 0.125], ["P", "4b", 0, 0.25, 0.375], ["O", "16h", 0, 0.0738, 0.2124]], "relaxed_in": "MS2", "starting_structure": "a measured one from the Crystallography Open Database", "before_relaxation": {"space_group": "I4_1/amd", "origin_choice": 2, "cell": {"a": 6.79, "c": 5.956}, "sites": [["Lu", "4a", 0, 0.75, 0.125], ["P", "4b", 0, 0.25, 0.375], ["O", "16h", 0, 0.0723, 0.2163]]}}, "measured": ["Measured at 298 K: a = 6.790 Å and c = 5.956 Å (Patwe et al., American Mineralogist, 2009; COD 9013507). The relaxed volume is 0.3% larger. In the measured cell, the relaxed fractional coordinates put every atom within 0.03 Å of its measured place."], "notes_on_the_results": {"notes": ["Relaxed LuPO₄: space group I4_1/amd, 12 atoms in the primitive cell, 11.48 Å³ per atom, 6.51 g/cm³", "Neighbours: Lu has 8 O (4 at 2.27 and 4 at 2.34 Å) [distorted LuO₈ triangular dodecahedron]. P has 4 O at 1.54 Å. O has 1 P at 1.54 Å and 2 Lu at 2.27 and 2.34 Å. The shortest Lu–Lu distance is 3.71 Å.", "Formation energy: −3.060 eV per atom, from hcp Lu (space group P6_3/mmc), black P (space group Cmce; measured enthalpies usually start from red P or else from white P, which lies higher) and O₂ molecules.", "Magnetism: no moments survive from a start with parallel spins.", "Band gap (MS2): 6.48 eV, direct, at Γ."]}, "run_times": {"this_calculation": ["VASP, MS2 single point, 2 runs (12 atoms): 3.9 min (32 k-points, spin-polarised, light settings) and 4.4 min (144 k-points) on 4 vCPUs.", "The learned potential PET-OMat, finite-difference Hessian to precondition DFT's relaxation (12 atoms): 8 s on 4 vCPUs (AMD EPYC).", "VASP, MS2 relaxation (12 atoms, 32 k-points, 3 steps): 4.3 min on 16 vCPUs (Intel Xeon).", "VASP, MS2 single point with band energies (12 atoms, 4×4×4 k-mesh, bands at 53 k-points): 3.4 min on 16 vCPUs (AMD EPYC).", "Together these used 2.6 vCPU-hours."]}}